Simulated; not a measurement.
{"formula": "HgZnS2", "space_group": "Pmn2_1", "property": "point defect", "of": {"defect": "interstitial H"}, "method": {"name": "r²SCAN supercell at one k-point, searched from several starting structures in PBEsol, corrected for its size, and set against HSE06's band edges", "program": "VASP 6.6.1, with our DFT code for the band edges and the permittivity, and pydefect 0.10.1 for the correction", "known_error": "Hydrogen's levels were 0.07 eV from measured ones on average in eight semiconductors; formation energies were 0.5 eV off for Schottky and Frenkel pairs, nearly all in halides, and a like calculation of neutral oxygen vacancies was 0.8 eV off."}, "notes": ["Charges from +1 to −1 were calculated, in a supercell of 48 atoms whose images lie 9.6 Å apart. There, at one mean-value k-point, away from Γ, VASP relaxed twelve defect structures with PBEsol, and then, with r²SCAN, the best at each charge that the defect held. A relaxation stops, often at its first step in the second functional, once it is predicted to gain under 4 meV more in the first or 8 meV in the second, and that gain is counted. One that runs out of steps may have up to 50 meV left. The size correction (after Kumagai and Oba) uses a static permittivity of 12.1 to 14.9 by axis.", "H₂ is taken as no richer than at 1000 K and 1 bar, and all else is at 0 K. Steam and hydrogen's other gaseous compounds are counted only as solids at 0 K, so in a crystal that hydrogen reduces easily the true formation energy is higher.", "Only its likeliest places were calculated, so a lower one may have been missed. Only the nearest neighbours are listed, so longer bonds may be left out."], "caution": "The crystal's structure or ground state is in some doubt; see the notes after the results.", "structure": {"cell": {"a": 3.957, "b": 7.012, "c": 6.495}, "sites": [["Hg", "2a", 0, 0.1002, 0], ["Zn", "2a", 0, 0.4212, 0.4962], ["S", "2a", 0, 0.1066, 0.6062], ["S", "2a", 0, 0.4409, 0.1331]], "relaxed_in": "r²SCAN", "starting_structure": "a calculated one from the Alexandria database"}, "values": {"host_band_gap_eV": 1.49, "stable_charges": [1, 0], "transition_levels": [{"charges": "+1/0", "above_valence_band_eV": 1.48, "below_conduction_band_eV": 0.01, "kind": "shallow donor"}], "formation_energy_with_fermi_level_at_valence_band_top_eV": {"+1": 0.23, "0": 1.71, "-1": 3.75}, "formation_energy_with_fermi_level_in_mid_gap_eV": 0.97, "growth_for_these_energies": {"favours_the_defect": "most", "chemical_potentials_from_elements_at_0_K_eV": {"H": -0.71}, "in_equilibrium_with": ["H₂ gas at 1000 K and 1 bar"]}}, "ground_state": {"method": "r²SCAN", "program": "our DFT code", "energy_above_hull_meV_per_atom": 39, "magnetic_order": "none"}, "notes_on_the_results": {"notes": ["Aligned by the mean electrostatic potential, HSE06's valence-band top lies 0.37 eV below r²SCAN's, and its conduction-band bottom 0.24 eV above r²SCAN's, whose gap is 0.89 eV with the supercell's settings. These values leave out spin–orbit coupling, which hardly changes the ground state's gap. Unless it is said below, a deep level stays put while those edges move, so its depth changes by that edge's shift.", "The level (+1/0) is shallow: no deeper state of its electron was found by a search that began in PBEsol, and a hydrogen-like model with a calculated band mass of 0.14 free-electron masses binds it by roughly 0.01 eV. No negative state was found to be stable in the gap (though the crossing (+1/−1) lies only 0.27 eV inside the conduction band).", "At a charge of +1, it has 1 S at 1.36 Å, and one Hg atom has moved 0.7 Å away from it.", "At a charge of −1 it or the atoms near it can rearrange, but the best such structure that was found misses being stable by 0.55 eV where it comes nearest: it has 2 Zn at 1.64 to 1.78 Å, and one Zn atom has moved 0.9 Å towards it.", "The remaining notes are on the crystal's structure and ground state.", "Another structure of this formula, one built by analogy in space group P-4m2, lies 5 meV per atom below the crystal.", "Without spin–orbit coupling, a narrow gap in r²SCAN of a compound of Sb, Te, Hg or Tl can be too wide as well as too narrow."]}, "run_times": {"this_property": ["Our DFT code, r²SCAN single point (8 atoms, 54 k-points): 9 s on 4 vCPUs (Intel Xeon).", "Our DFT code, HSE06 single point (8 atoms, 108 k-points): 96 s on 16 vCPUs (Intel Xeon).", "Our DFT code, r²SCAN single point with band energies (8 atoms, 108 k-points, bands at 4 k-points): 12 s on 4 vCPUs (Intel Xeon).", "Our DFT code, r²SCAN DFPT Γ-point phonons, permittivity and Born charges with their ground state (8 atoms, 128 k-points, further k-points of its own for the field's response): 47 s on 16 vCPUs (Intel Xeon).", "pydefect, finite-size charge corrections, 15 runs: 2 to 3 s each on 4 vCPUs (Intel Xeon), summing to 31 s.", "Its runs, timed or not, include those on the perfect crystal, and any on an element, but not those behind its hull of competing phases."]}}